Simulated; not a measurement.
{"formula": "MoCoNi3", "space_group": "Cm", "property": "magnetic ground state among collinear orders", "method": {"name": "r²SCAN", "program": "dft", "known_error": "On metals of V to Ni other than oxides and halides in our tests, it told rightly whether a magnet has a net moment or is an antiferromagnet in 82 of 96, made strong magnets' net moments 14% too large on average, and gave moments to 13 of 22 that have no magnetic order. Its competing phases and elements may have used any of our builds. Put on one zero, their energies agreed within 0.13 meV per atom in nine of ten, but about one magnetic run in fifty ended in another state."}, "notes": ["The moments are spins alone, and a site's is that within a sphere whose radius is about 0.4 of its atom's shortest bond.", "A label such as Ni1 counts that element's sites, in the structure's order.", "Moments that are too large can reverse the polarisation's sign, as they do in iron.", "r²SCAN puts the magnetic metals Cr, Fe and Co too low in energy beside many of their compounds, so one that has been made can seem unstable, most of all where that element is among its competing phases.", "In our tests r²SCAN made most magnetic metals' net moments too large, a few by over half. A weak moment can be several times too large, and even a large one may not be real."], "caution": "Some of these results are doubtful; see the notes after them.", "values": {"magnetic_order": "ferromagnetic", "kind_of_order_is_decided_in_this_method": false, "net_moment_μB_per_formula_unit": 2.19, "magnetisation_T": 0.44, "site_moments_μB": {"Mo": -0.12, "Co": 1.68, "Ni1": 0.18, "Ni2": 0.26, "Ni3": 0.34}, "spin_polarisation_at_fermi_level_percent": -59, "list_of_orders": [{"order": "parallel spins", "energy_meV_per_magnetic_atom": 0}, {"order": "spins opposed in none of the Co–Co pairs at 3.58 Å, all at 4.36 Å, none at 4.40 Å and all at 5.60 Å", "energy_meV_per_magnetic_atom": 4.5}, {"order": "spins opposed in half of the Co–Co pairs at 3.58 Å, 3/4 at 4.36 Å, 1/4 at 4.40 Å and all at 5.60 Å", "energy_meV_per_magnetic_atom": 23}, {"order": "spins opposed in half of the Co–Co pairs at 3.58 Å, 1/4 at 4.36 Å, 3/4 at 4.40 Å and all at 5.60 Å", "energy_meV_per_magnetic_atom": 35}, {"order": "spins opposed in all of the Co–Co pairs at 3.58 Å, half at 4.36 Å, half at 4.40 Å and none at 5.60 Å", "energy_meV_per_magnetic_atom": 37}]}, "structure": {"cell": {"a": 7.953, "b": 3.58, "c": 5.604, "beta": 134.12}, "sites": [["Mo", "2a", 0, 0, 0], ["Co", "2a", 0.4076, 0, 0.2137], ["Ni", "2a", 0.2031, 0, 0.6047], ["Ni", "2a", 0.6026, 0, 0.7986], ["Ni", "2a", 0.8006, 0, 0.4001]], "relaxed_in": "r²SCAN", "starting_structure": "a calculated one from the Alexandria database"}, "ground_state": {"method": "r²SCAN", "program": "dft", "energy_above_hull_meV_per_atom": 66}, "notes_on_the_results": {"notes": ["By their coarse meshes of k-points, the list's energies can be several meV off.", "The polarisation is averaged over about 0.1 eV, and is negative since it favours the minority spin.", "The magnetic order is undecided, since the lowest states are too close to rank with confidence. One of them has opposed spins and no net moment, and the values are for another.", "This is the lowest state found from ten collinear starts. The list's distances and energies, per Co, are from rougher runs with fewer k-points, on the structure relaxed from parallel spins. With the two compared states relaxed and with the full k-points, the best other state lies 3.4 meV per Co higher. The list leaves out further states, from +40 up."]}}